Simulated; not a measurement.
{"formula": "PuMn2", "space_group": "R-3m", "property": "magnetic ground state among collinear orders", "method": {"name": "r²SCAN", "program": "dft", "known_error": "On compounds of Ce, Yb and the actinides in our tests, it told rightly whether a magnet has a net moment or is an antiferromagnet in 29 of 41, and gave moments to 30 of 43 that have no magnetic order."}, "notes": ["The moments are spins alone, and a site's is that within a sphere whose radius is about 0.4 of its atom's shortest bond.", "A label such as Mn1 counts that element's sites, in the structure's order.", "The values with spin–orbit coupling rest on a further run, with no atom moved and the spins started along c. All the others leave it out.", "The polarisation is averaged over about 0.1 eV.", "Moments that are too large can reverse the polarisation's sign, as they do in iron.", "A partly filled 5f shell has several states in r²SCAN, and a calculation can end in one that is up to 0.1 eV per atom above the lowest, with another gap and another ranking of the magnetic orders. In our tests, r²SCAN's volumes for metals with moments on plutonium ran from 6% too small to 10% too large. An order of the 5f electrons can distort a crystal far more here than it really does: in our tests it strained a cubic one by 3.5%.", "The moments on plutonium are the spins alone, without the orbital moment, which opposes the spin and is usually as large or larger. The real moments on plutonium, and their order, may be quite different, and in many such metals they vanish. With five 5f electrons plutonium's real moment is about 1 μB at most, and with six it is zero, so a larger spin here doesn't mean a larger real moment.", "In our tests r²SCAN made most magnetic metals' net moments too large, a few by over half. A weak moment can be several times too large, and even a large one may not be real.", "DFT can miss strong correlation in the 5f bands of plutonium, so the real states at the Fermi level may be quite different.", "r²SCAN's large moments on Mn made several metals' volumes over 5% too large in our tests."], "caution": "Some of these results are doubtful; see the notes after them.", "structure": {"cell": {"a": 5.55, "c": 12.184}, "sites": [["Pu", "6c", 0, 0, 0.3776], ["Mn", "3a", 0, 0, 0], ["Mn", "9d", 0.5, 0, 0.5]], "relaxed_in": "r²SCAN", "starting_structure": "a measured one from the Crystallography Open Database"}, "values": {"magnetic_order": "ferrimagnetic", "kind_of_order_is_decided_in_this_method": false, "net_moment_μB_per_formula_unit": 2.49, "magnetisation_T": 0.54, "site_moments_μB": {"Pu": 5.08, "Mn1": 3.4, "Mn2": -3.41}, "spin_polarisation_at_fermi_level_percent": 18, "with_spin_orbit": {"sizes_of_spin_moments_μB": {"Pu": 4.86, "Mn": 3.4}, "net_spin_moment_μB_per_formula_unit": 2.29}, "without_it_on_the_same_k_points": {"sizes_of_spin_moments_μB": {"Pu": 5.07, "Mn": 3.41}, "net_spin_moment_μB_per_formula_unit": 2.45}, "list_of_orders_from_another_structure_or_filling": [{"order": "Mn opposed to Pu (spins opposed in none of the Mn–Mn pairs at 2.68 Å and all of the Mn–Pu pairs at 3.15 Å)", "energy_meV_per_magnetic_atom": -557}, {"order": "the ground state's order (spins opposed in half of the Mn–Mn pairs at 2.68 Å and 3/4 of the Mn–Pu pairs at 3.15 Å)", "energy_meV_per_magnetic_atom": -550}, {"order": "spins opposed in 7/12 of the Mn–Mn pairs at 2.68 Å and 5/8 of the Mn–Pu pairs at 3.15 Å", "energy_meV_per_magnetic_atom": -480}, {"order": "parallel spins", "energy_meV_per_magnetic_atom": 0}]}, "ground_state": {"method": "r²SCAN", "program": "dft", "energy_above_hull_meV_per_atom": 0}, "notes_on_the_results": {"notes": ["By their coarse meshes of k-points, the list's energies can be several meV off.", "The runs in the list of orders had another structure, spin state or filling of the orbitals than the ground state, so their energies don't measure the coupling of its spins.", "Its volume ends 12% larger than in the measured structure from which it began, which is beyond the usual error.", "The crystal's relaxation began in space group Fd-3m with 6 atoms in the primitive cell, and didn't keep that symmetry.", "The magnetic order is undecided, since the lowest states are too close to rank with confidence. One of them has a net moment of 1.0 μB per formula unit, and the values are for another. Spins are opposed in all of the Mn1–Mn2 pairs at 2.59 Å and in none of the Mn2–Mn2 pairs at 2.77 Å.", "This is the lowest state found from 27 collinear starts. The list's distances and energies, per Pu or Mn atom, are from rougher runs with fewer k-points, on one structure from earlier in the search, far from the final one. With the two compared states relaxed and with the full k-points, this state lies 596 meV per Pu or Mn atom below parallel spins. The order that is lowest in the list has no final run to set against this one, so the pattern of the opposed spins is in doubt. The list leaves out further states, from −430 up.", "Its orders lie further apart than couplings of spins could put them, mostly by their fillings of the 5f orbitals, so the order is in doubt."]}}